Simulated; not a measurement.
{"formula": "Cs2LiTiCl6", "space_group": "Immm", "property": "relaxed structure and formation energy", "method": {"name": "r²SCAN+U+rVV10 (U = 1.4 eV on Ti)", "program": "dft", "known_error": "On oxides and halides with a U in our tests, it missed measured formation enthalpies by 0.03 eV per atom and volumes by 2% on average. Its competing phases and elements may have used any of our builds. Put on one zero, their energies agreed within 0.13 meV per atom in nine of ten, but about one magnetic run in fifty ended in another state."}, "notes": ["A learned potential took the relaxation's first steps, and DFT finished it. No distortion of lower symmetry was looked for, except any that an order of spins or orbitals brings, so the crystal may be unstable against one.", "The hull is built from a list of measured and predicted phases of these elements, in the same method. Most of those were relaxed by a learned potential and then loosely by DFT, which in a few left the potential's cell as it was.", "The energies of the metals with a U, and of O₂, F₂ and Cl₂, each have a shift that is fitted to measured formation enthalpies.", "A label such as Cl1 counts that element's sites, in the structure's order.", "The formation energy is relative to bcc Cs, bcc Li, Ti's fitted energy and Cl₂'s fitted energy.", "Our list of phases has no other structure of this formula, so none was compared.", "In our tests on five chlorides and bromides, the gap in r²SCAN with a U was up to 1.5 eV too narrow.", "r²SCAN+U+rVV10 can choose the wrong magnetic order, or give one to a crystal that really has none.", "A U can give moments to a compound with one d electron that really has none, as it does the metal SrVO₃, and VO₂, whose ions really pair.", "With a U, an order of the d orbitals can distort a crystal far more than it really does."], "caution": "Some of these results are doubtful; see the notes after them.", "values": {"formation_energy_eV_per_atom": -2.175, "energy_above_hull_meV_per_atom": 0, "band_gap_eV": 1.55, "gap_is_direct": true, "least_direct_gap_eV": 1.55, "density_g_per_cm3": 3.43, "volume_Å3_per_atom": 25.81, "magnetic_order": "ferromagnetic", "kind_of_order_is_decided_in_this_method": false, "net_moment_μB_per_formula_unit": 1.0, "dimensions_of_bonding": 3, "is_polar": false, "nearest_neighbours_Å": {"Ti–Cl": 2.44, "Li–Cl": 2.59, "Cs–Cl": 3.56}, "neighbours": {"Cs": "12 Cl (2 at 3.56 and 10 at 3.58 Å) [CsCl₁₂ cuboctahedron]", "Li": "6 Cl (2 at 2.59 and 4 at 2.61 Å) [LiCl₆ octahedron]", "Ti": "6 Cl (4 at 2.44 and 2 at 2.47 Å) [TiCl₆ octahedron]", "Cl1": "1 Ti at 2.47 Å, 1 Li at 2.59 Å and 4 Cs (2 at 3.56 and 2 at 3.58 Å)", "Cl2": "1 Ti at 2.44 Å, 1 Li at 2.61 Å and 4 Cs at 3.58 Å"}, "lowest_mixture_of_other_formulas": [{"formula": "Cs3Ti2Cl9", "space_group": "Cmc2_1", "share_of_atoms": 0.7, "formation_energy_eV_per_atom": -2.166, "structure_is_from": "the Materials Project"}, {"formula": "Cs3Li2Cl5", "space_group": "Imm2", "share_of_atoms": 0.167, "formation_energy_eV_per_atom": -2.201, "structure_is_from": "the Materials Project"}, {"formula": "LiCl", "space_group": "Fm-3m", "share_of_atoms": 0.133, "formation_energy_eV_per_atom": -2.07, "structure_is_from": "the Materials Project"}], "energy_above_that_mixture_meV_per_atom": -16}, "structure": {"cell": {"a": 7.117, "b": 7.165, "c": 10.124}, "sites": [["Cs", "4i", 0, 0, 0.251], ["Li", "2b", 0, 0.5, 0.5], ["Ti", "2d", 0.5, 0, 0.5], ["Cl", "4j", 0.5, 0, 0.2562], ["Cl", "8n", 0.2402, 0.2577, 0]], "relaxed_in": "r²SCAN+U+rVV10 (U = 1.4 eV on Ti)", "before_relaxation": {"source": "a calculated one from the Alexandria database", "space_group": "Fm-3m", "cell": {"a": 10.302}, "sites": [["Cs", "8c", 0.25, 0.25, 0.25], ["Li", "4a", 0, 0, 0], ["Ti", "4b", 0.5, 0.5, 0.5], ["Cl", "24e", 0.2616, 0, 0]]}}, "notes_on_the_results": {"notes": ["The crystal's structure is within 0.1 Å of space group Fm-3m.", "The crystal's relaxation began in space group Fm-3m with 10 atoms in the primitive cell, and didn't keep that symmetry.", "Through its 6 Cl, Li shares corners with 6 Ti. Through its 6 Cl, Ti shares corners with 6 Li. That count leaves out Cs.", "The magnetic order is undecided, since the lowest states are too close to rank with confidence. The spins lie 7.1 Å or more apart and hardly couple, so they would be paramagnetic at all but the lowest temperatures.", "The gap depends on the order: in r²SCAN+U+rVV10 and on the same k-points, another state, with opposed spins and no net moment, has a gap that is 0.20 eV wider.", "Occupations of the d shells' natural orbitals, out of 1 for each spin, with U = 1.4 eV on Ti: Ti, majority 0.99, 0.26, 0.23, 0.11 × 2 and minority 0.22, 0.21, 0.09 × 2, 0.07.", "The electrons with a U may settle in several states, and this is the lowest that a search found in this cell. The orbitals with a U have less symmetry than the starting structure, and the atoms were free to follow.", "The band gap is direct, at the zone-boundary point k = (0, 0, 1). Both edges of the gap belong to the majority spin. Here k is in the reciprocal axes of the conventional cell."]}, "run_times": {"relaxation_and_ground_state": ["The learned potential PET-MAD, first guess at the structure, which DFT may not use (10 atoms): 13 s on 4 vCPUs (Intel Xeon).", "r²SCAN+U+rVV10 single point (10 atoms, 4×4×4 k-mesh, spin-polarised): 49 s on 4 vCPUs (Intel Xeon).", "r²SCAN+U+rVV10 search for the lowest filling of the orbitals, 3 runs (10 atoms, 2×2×2 k-mesh, spin-polarised, light settings): 15 s to 5.4 min each on 4 vCPUs (Intel Xeon), summing to 8.3 min.", "r²SCAN+U+rVV10 single point, 12 runs: from 10 s (10 atoms, 3×3×3 k-mesh, spin-polarised, light settings) to 44 s (10 atoms, 48 k-points, spin-polarised) on 4 vCPUs (Intel Xeon), summing to 3.5 min.", "r²SCAN+U+rVV10 single point, 3 runs (20 atoms, 16 k-points, spin-polarised, light settings): 11 to 13 s each on 16 vCPUs (Intel Xeon), summing to 35 s.", "r²SCAN+U+rVV10 relaxation, 5 runs (spin-polarised): from 12 s (10 atoms, 48 k-points, 5 steps) to 37 s (10 atoms, 48 k-points, 7 steps) on 16 vCPUs (Intel Xeon), summing to 99 s.", "r²SCAN+U+rVV10 single point with band energies, 2 runs (10 atoms, 144 k-points, spin-polarised): 10 s (bands at 4 k-points) and 23 s (bands at 54 k-points) on 16 vCPUs (Intel Xeon).", "Together these used 96 vCPU-minutes."]}}